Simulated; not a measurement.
{"formula": "Ba(NH3)2(BH4)2", "space_group": "Pnc2", "property": "dielectric response", "method": {"name": "r²SCAN perturbation theory for the field, and r²SCAN+rVV10 finite displacements for the vibrations, at 0 K", "program": "dft", "known_error": "In our tests against measurements, in r²SCAN, electronic permittivities of main-group and closed-shell compounds were typically 4% too high (65 crystals), but no tested crystal was molecular or hydrogen-bonded."}, "notes": ["Harmonic stretches of bonds to H lie several per cent above the real ones.", "The indices and the reflectance, at normal incidence, hold well below the gap and above the vibrations, and the polarisability is by Clausius and Mossotti's relation. A single permittivity is a mean over directions, and the single index and the reflectance follow from the mean electronic permittivity. The principal indices are listed lowest first, and the birefringence is their spread.", "Tensors have x along a and y in the plane of a and b, and a Born tensor is that of the atom at its site's listed position, with a row for each direction of the field. An element's sites are numbered in the structure's order.", "The listed frequencies are harmonic, at Γ and transverse, with each degenerate set given once, and a negative one is imaginary. Stability away from Γ wasn't calculated.", "The remaining notes are on the crystal's structure and ground state.", "The gap in r²SCAN+rVV10 is typically 20 to 30% too narrow, by our tests."], "caution": "Some of these results are doubtful; see the notes after them.", "structure": {"cell": {"a": 6.652, "b": 6.598, "c": 8.256}, "sites": [["Ba", "2a", 0, 0, 0.0142], ["B", "4c", 0.2265, 0.2538, 0.2597], ["N", "4c", 0.3136, 0.6999, 0.0123], ["H", "4c", 0.1187, 0.1458, 0.6699], ["H", "4c", 0.1164, 0.1536, 0.3486], ["H", "4c", 0.2667, 0.5661, 0.964], ["H", "4c", 0.333, 0.1393, 0.1818], ["H", "4c", 0.3293, 0.1305, 0.8404], ["H", "4c", 0.3646, 0.6649, 0.125], ["H", "4c", 0.4387, 0.7596, 0.449]], "relaxed_in": "r²SCAN+rVV10", "starting_structure": "a measured one from the Crystallography Open Database"}, "values": {"static_permittivity": null, "electronic_permittivity": 2.49, "ionic_permittivity": null, "refractive_index": 1.58, "principal_refractive_indices": [1.573, 1.581, 1.582], "birefringence": 0.009, "reflectance_below_the_gap": 0.05, "electronic_polarisability_Å3_per_formula_unit": 14.4, "static_permittivity_tensor": null, "electronic_permittivity_tensor": [[2.47, 0, 0], [0, 2.5, 0], [0, 0, 2.5]], "born_charges_e": [{"site": "Ba", "mean": 2.42, "tensor": [[2.27, 0.21, 0], [0.32, 2.52, 0], [0, 0, 2.46]]}, {"site": "B", "mean": 0.1, "tensor": [[0.09, 0.06, 0.01], [0.06, 0.08, -0.06], [-0.04, -0.06, 0.14]]}, {"site": "N", "mean": -0.79, "tensor": [[-0.9, 0.14, 0.01], [0.15, -0.86, -0.01], [0.03, -0.02, -0.62]]}, {"site": "H1", "mean": -0.33, "tensor": [[-0.31, -0.09, -0.16], [-0.08, -0.29, -0.05], [-0.15, -0.05, -0.39]]}, {"site": "H2", "mean": -0.36, "tensor": [[-0.32, -0.11, 0.14], [-0.1, -0.34, 0.06], [0.16, 0.07, -0.41]]}, {"site": "H3", "mean": 0.28, "tensor": [[0.28, 0.01, 0.04], [0.1, 0.27, 0.05], [0.08, 0.04, 0.29]]}, {"site": "H4", "mean": -0.3, "tensor": [[-0.25, 0.08, 0.06], [0.11, -0.31, -0.18], [0.1, -0.2, -0.33]]}, {"site": "H5", "mean": -0.34, "tensor": [[-0.32, 0.11, -0.1], [0.12, -0.33, 0.19], [-0.12, 0.19, -0.36]]}, {"site": "H6", "mean": 0.24, "tensor": [[0.28, 0.04, -0.03], [0.03, 0.25, 0.03], [-0.08, 0.08, 0.18]]}, {"site": "H7", "mean": 0.29, "tensor": [[0.32, -0.08, -0.05], [0.02, 0.27, 0.04], [-0.04, 0.09, 0.27]]}], "infrared_active_frequencies_cm-1": [-13, 40, 57, 68, 75, 97, 105, 112, 114, 123, 141, 155, 156, 162, 168, 185, 195, 202, 209, 216, 218, 242, 250, 279, 295, 304, 314, 334, 346, 356, 388, 417, 437, 444, 445, 475, 481, 490, 1074, 1077, 1081, 1127, 1132, 1138, 1144, 1148, 1149, 1168, 1180, 1237, 1239, 1247, 1253, 1276, 1276, 1277, 1629, 1632, 1637, 1644, 1651, 1662, 2327, 2327, 2338, 2354, 2361, 2371, 2386, 2389, 2403, 2416, 2420, 2426, 3419, 3419, 3423, 3515, 3518, 3519, 3541, 3541, 3542], "permittivity_that_each_adds": null, "other_optical_frequencies_cm-1": [57, 80, 97, 114, 182, 224, 237, 275, 320, 327, 438, 458, 497, 1089, 1131, 1159, 1236, 1244, 1274, 1630, 1652, 2340, 2383, 2403, 2437, 3425, 3515, 3544], "highest_polar_longitudinal_frequency_cm-1": 3544}, "ground_state": {"method": "r²SCAN+rVV10", "program": "dft", "energy_above_hull_meV_per_atom": 2, "magnetic_order": "none"}, "notes_on_the_results": {"notes": ["Light that passes straight through the layers has indices of 1.581 and 1.582, which differ by 0.001.", "The static permittivity is too unsure to count as a result. A polar vibration, at 13i cm⁻¹, is too near zero to tell whether the crystal would distort, since for such a vibration a real frequency under 60 cm⁻¹ can't be told from an imaginary one. From the electrons and the real vibrations alone, the static permittivity would be 4.29 along a, 5.57 along b and 6.14 along c, with a mean of 5.33.", "The lowest optical vibration's kinetic energy is 50% N and 39% H, and the highest one's 92% H.", "The remaining notes are on the crystal's structure and ground state.", "Its volume ends 9% smaller than in the measured structure from which it began. The calculation leaves out thermal and zero-point expansion."]}, "run_times": {"this_property": ["r²SCAN+rVV10 finite-difference Γ-point phonons with their ground state (38 atoms, 36 k-points): 3.3 min on 16 vCPUs (AMD EPYC).", "r²SCAN DFPT permittivity and Born charges with their ground state (38 atoms, 36 k-points, further k-points of its own for the field's response): 16 s on 16 vCPUs (AMD EPYC).", "Together these used 58 vCPU-minutes."]}}